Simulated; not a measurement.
{"what": "The passage of one Au atom through graphene with a single C vacancy.", "series": ["Metals through graphene with a single C vacancy (the metal changes)", "Au through graphene with a single C vacancy, under biaxial tension (the strain changes)", "Au through openings in graphene (the opening changes)"], "method": "Plane-wave PAW DFT in our DFT code, with a smooth cutoff about 420 eV, Gaussian smearing of 0.05 eV, a dipole correction and a search for lower electronic states at each minimum and top. Structures, and every value that names no other method, are from r²SCAN+rVV10 on a shifted 2×2 k-mesh, at its own lattice constant. The values of HSE06+rVV10, rev-vdW-DF2, RPBE are single points at those structures, and not their own minima or saddles. HSE06's rVV10 has our DFT code's own fitted damping. RPBE has no dispersion. Each value under energies includes the change that r²SCAN+rVV10 gave on a shifted 4×4 k-mesh. The periodic cell is neutral, with one guest, and the sheet free-standing, with no substrate, metal film or field. Energies are static, with no zero-point or thermal terms, and with collinear spin and no spin–orbit coupling.", "search": "The learned potential PET-MAD-S 1.6 proposed the structures: it dropped the atom on up to ten spots of each face (or of one, where they're alike) and put it at 16 random places in the sheet, all within 2.3 Å of the defect's middle, and relaxed 15 ways through, of which 1 had its minima relaxed in DFT. The minima and tops given here were then relaxed in r²SCAN+rVV10, with every atom free and the cell fixed, the tops by a climbing elastic band. The atom was also dropped into the widest channel in r²SCAN+rVV10 itself. The path is the lowest over all those hops, which may be joined through copies by symmetry. Hops that looked far lower than the highest weren't climbed. No path was tried on which the atom stays behind in place of one of the sheet's, so a lower route may exist.", "lab_check": "The barriers are unchecked, as we found no measured one for a metal's passage through a known opening. Against related measurements, mostly on supported sheets or bulk crystals, r²SCAN+rVV10 missed two of our marks. Taking a top under the free atom's energy plus 0.3 eV as passable, it gave 4 of 5 reported outcomes (3 of them inferred with DFT's help), but not the only one that was blocked, Au at bilayer silica. For K on graphene it gave a binding 46% (0.46 eV) stronger, and a height just over 7% lower, than those on graphite, against marks of 25% and 7%. It met our marks on 6 bond lengths in graphene's holes (1.2% off on average; 4 are EXAFS fits of N-doped carbon powders) and on adatoms' sites and magnetism (5 of 6 right, but not Co's site).", "known_errors": "The search can miss a lower path or minimum. A second one, with other random starts and twice the effort, moved 5 of 58 random cases' barriers by over 0.1 eV: one down by 0.4 eV (53%), and four up by 8 to 14%. Another learned potential led DFT to a barrier over 0.1 eV lower in 2 of 27 (by 4 to 5%), and to such a deeper minimum in 1 of 28 (by 7% of its binding). Cells about twice as large moved 10 barriers by 0.05 eV on average (1.5% of their mean, but 45% of the smallest), and their binding energies by up to 7%, though the cases that depend most on the k-mesh weren't among them. In 4 cases VASP, on the same structures, differed by up to 0.02 eV in the barrier (at most 8%) and up to 0.13 eV in the binding energy (29% of that one).", "definitions": "A minimum counts if the guest has pulled none of the sheet's atoms from its place and lies within 3.1 Å of the defect's axis, or else only where no other was found. A landing is the lowest such one that an atom dropped from that side relaxed into, which can lie within the sheet, or at which the proposed paths stopped at over 0.5 Å from the middle on that side, if the way from there has the same top. A barrier is the path's top over that landing, so it leaves out the energy to get away again afterwards. The binding energy is the free atom's and the empty sheet's, less that of the deepest minimum that counts, which needn't lie on the path. A height is over the sheet's middle plane, as that lies about the atom. The solid metal is fcc Au.", "empty_sheet": {"cell": "C71", "unstrained_lattice_constant_A": 2.455, "faces_are_alike": true, "widest_straight_channel_radius_to_the_nuclei_A": 1.4, "buckling_A": 0.01, "cell_moment_muB": {"r²SCAN+rVV10": 2.0, "HSE06+rVV10": 2.0, "rev-vdW-DF2": 1.87, "RPBE": 1.96}, "work_function_of_the_upper_face_eV": 4.51, "about": "This is the lowest form that was found from starts near the plain cut. One whose atoms have hopped to other sites could be lower.", "largest_move_as_the_opening_relaxed_A": 0.2}, "free_atom_moment_muB": {"r²SCAN+rVV10": 1.0, "HSE06+rVV10": 1.0, "rev-vdW-DF2": 1.0, "RPBE": 1.0}, "energies": {"barrier_from_above_eV": {"r²SCAN+rVV10": 2.57, "HSE06+rVV10": 2.52, "rev-vdW-DF2": 2.62, "RPBE": 2.72}, "binding_energy_eV": {"r²SCAN+rVV10": 2.74, "HSE06+rVV10": 2.51, "rev-vdW-DF2": 2.56, "RPBE": 1.68}, "top_over_the_free_atom_eV": {"r²SCAN+rVV10": -0.17, "HSE06+rVV10": 0.01, "rev-vdW-DF2": 0.06, "RPBE": 1.04}, "deepest_minimum_over_the_solid_metal_eV": {"r²SCAN+rVV10": 1.08}, "top_over_the_solid_metal_eV": {"r²SCAN+rVV10": 3.65}, "deepest_minimum_over_an_adatom_on_the_perfect_sheet_eV": {"r²SCAN+rVV10": -2.24, "HSE06+rVV10": -2.2, "rev-vdW-DF2": -2.18, "RPBE": -1.89}, "top_over_an_adatom_on_the_perfect_sheet_eV": {"r²SCAN+rVV10": 0.33, "HSE06+rVV10": 0.32, "rev-vdW-DF2": 0.43, "RPBE": 0.83}}, "agreement": {"barrier_from_above": "The 4 functionals span 0.20 eV (8% of r²SCAN+rVV10's value), and agree on the sign.", "binding_energy": "The 4 functionals span 1.06 eV (39% of r²SCAN+rVV10's value), and agree on the sign.", "top_over_the_free_atom": "The 4 functionals span 1.21 eV (712% of r²SCAN+rVV10's value), and differ in sign."}, "rates": {"about": "log₁₀ of the passages a second of an atom at the upper landing, by Arrhenius's law with an assumed, and not calculated, attempt frequency of 10¹³ per second. It leaves out getting away on the far side, and the atom's leaving by easier ways.", "at_100_C": {"r²SCAN+rVV10": -21.7, "HSE06+rVV10": -21.0, "rev-vdW-DF2": -22.4, "RPBE": -23.7, "spread_in_decades": 2.7}, "at_400_C": {"r²SCAN+rVV10": -6.2, "HSE06+rVV10": -5.9, "rev-vdW-DF2": -6.6, "RPBE": -7.4, "spread_in_decades": 1.5}}, "landing_from_above": {"height_A": 1.54, "nearest_neighbours_A": {"C": [2.03, 2.09, 2.09]}, "guest_hirshfeld_moment_muB": 0.39, "guest_bader_charge_e": 0.26, "largest_move_of_a_sheet_atom_A": 0.6, "cell_moment_muB": {"r²SCAN+rVV10": 1.0, "HSE06+rVV10": 1.0, "rev-vdW-DF2": 1.0, "RPBE": 1.0}, "work_function_of_the_upper_face_eV": 4.1}, "top_of_the_path": {"height_A": -0.0, "nearest_neighbours_A": {"C": [1.86, 1.88, 1.88]}, "guest_hirshfeld_moment_muB": 0.1, "guest_bader_charge_e": 0.47, "largest_move_of_a_sheet_atom_A": 1.07, "cell_moment_muB": {"r²SCAN+rVV10": 1.0, "HSE06+rVV10": 1.0, "rev-vdW-DF2": 1.0, "RPBE": 1.0}, "work_function_of_the_upper_face_eV": 4.37, "energy_of_bending_the_sheet_alone_eV": 3.21}, "path": {"about": "From above to below, in r²SCAN+rVV10, without the finer mesh. Energies count from the landing from above, and the images' include the smearing's entropy.", "steps": [{"minimum_eV": 0.0, "height_A": 1.54, "nearest_neighbours_A": {"C": [2.03, 2.09, 2.09]}}, {"hop": "climbed", "top_eV": 2.58, "images_height_A": [1.54, 1.54, 1.3, -0.0, -1.22, -1.55, -1.54], "images_eV": [0.0, 0.18, 0.85, 2.58, 0.99, 0.14, 0.0], "images_cell_moment_muB": [1.0, 1.0, 1.0, 1.0, 1.0, 1.0, 1.0]}, {"minimum_eV": 0.0, "height_A": -1.54, "nearest_neighbours_A": {"C": [2.03, 2.09, 2.09]}}], "crosses_this_far_from_the_axis_A": 0.2}, "structures": {"about": "Cartesian positions in Å, from r²SCAN+rVV10, of the guest and of 24 of the sheet's atoms about its way.", "cell": [[14.728, 0.0, 0.0], [-7.364, 12.755, 0.0], [0.0, 0.0, 14.0]], "empty": ["C 1.19 -0.51 0.00", "C -1.14 1.99 0.00", "C 0.15 1.29 0.00", "C -1.18 3.46 0.00", "C 1.15 -1.98 0.00", "C 2.40 -2.75 0.00", "C 2.46 0.05 0.00", "C 3.68 -0.68 0.00", "C 1.28 2.10 0.00", "C 2.53 1.46 0.00", "C 0.02 4.21 0.00", "C 1.25 3.53 0.00", "C 3.66 -2.09 0.00", "C 3.73 2.15 0.00", "C -3.73 -0.74 0.00", "C -3.72 -2.15 0.00", "C -2.50 -2.86 0.00", "C -2.50 -0.04 0.00", "C -1.37 -0.79 0.00", "C -3.65 2.10 0.00", "C -2.43 1.38 0.00", "C 0.00 -4.21 0.00", "C -1.28 -2.15 0.00", "C -0.02 -2.79 0.00"], "landing_from_above": ["Au 0.04 -0.03 1.85", "C 1.31 -0.76 0.45", "C -1.22 2.15 0.28", "C 0.03 1.58 0.52", "C -1.23 3.56 0.07", "C 1.22 -2.15 0.26", "C 2.45 -2.84 0.09", "C 2.47 0.02 0.26", "C 3.69 -0.70 0.09", "C 1.25 2.18 0.25", "C 2.47 1.44 0.20", "C 0.00 4.27 0.00", "C 1.24 3.58 0.03", "C 3.68 -2.12 0.05", "C 3.69 2.13 0.04", "C -3.70 -0.72 0.07", "C -3.69 -2.14 -0.01", "C -2.48 -2.86 0.03", "C -2.48 -0.02 0.28", "C -1.35 -0.82 0.51", "C -3.67 2.12 0.07", "C -2.45 1.41 0.24", "C 0.00 -4.26 0.03", "C -1.26 -2.18 0.25", "C -0.01 -2.86 0.20"], "top_of_the_path": ["Au -0.21 0.12 -0.01", "C 1.40 -0.81 0.00", "C -1.24 2.20 0.49", "C 0.01 1.71 0.98", "C -1.24 3.60 0.35", "C 1.26 -2.16 -0.29", "C 2.48 -2.86 -0.18", "C 2.50 -0.01 0.28", "C 3.72 -0.72 0.17", "C 1.27 2.24 0.75", "C 2.47 1.43 0.54", "C 0.01 4.30 0.41", "C 1.26 3.63 0.52", "C 3.69 -2.13 0.00", "C 3.69 2.13 0.39", "C -3.74 -0.73 -0.35", "C -3.72 -2.15 -0.40", "C -2.51 -2.91 -0.52", "C -2.53 -0.03 -0.50", "C -1.47 -0.86 -0.99", "C -3.66 2.11 0.00", "C -2.42 1.40 -0.01", "C 0.00 -4.26 -0.39", "C -1.31 -2.22 -0.76", "C -0.01 -2.85 -0.54"]}, "run_times": ["relaxation with r²SCAN+rVV10 in our DFT code (2 atoms): 4 s on 8 vCPUs (AMD EPYC).", "starting structures, relaxed by the learned potential PET-MAD-S 1.6 (71 atoms): 60 s on 4 vCPUs (AMD EPYC).", "r²SCAN+rVV10 relaxations in our DFT code, with searches for lower electronic states, 19 runs (71 to 72 atoms): 144 to 354 s each on 16 vCPUs (AMD EPYC).", "a search for resting places and paths, by the learned potential PET-MAD-S 1.6 (72 atoms): 741 s on 8 vCPUs (AMD EPYC).", "r²SCAN+rVV10 climbing elastic band in our DFT code, with a search for lower electronic states at its top (72 atoms): 699 s on 16 vCPUs (AMD EPYC).", "single points in our DFT code, with searches for lower electronic states, by r²SCAN+rVV10, rev-vdW-DF2, RPBE, 4 runs (1 to 72 atoms): 47 to 1,207 s each on 16 vCPUs (AMD EPYC, Intel Xeon).", "HSE06+rVV10 single point in our DFT code, started from r²SCAN+rVV10's, with searches for lower electronic states, 4 runs (1 to 72 atoms): 10 to 54 s each on one H200.", "single points in our DFT code, with searches for lower electronic states, by r²SCAN+rVV10 (71 atoms): 128 s on 16 vCPUs (AMD EPYC).", "r²SCAN+rVV10 relaxation of the solid metal in our DFT code (1 atoms): 17 s on 8 vCPUs (AMD EPYC)."]}